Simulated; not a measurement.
{"material": "amorphous Ge₃₃As₈Te₅₉", "family": "infrared chalcogenide glasses", "design": {"base": "Te", "second": "As", "second_percent": 8, "third": "Ge", "third_percent": 33, "fourth": null, "fourth_percent": 0}, "nominal_atomic_percent": {"As": 8.0, "Ge": 33.0, "Te": 59.0}, "method": "One cell of this glass, which learned potentials quenched from the melt and DFT then relaxed. One cell's values scatter about the glass's. The melts were cooled under a load, which was chosen to bring six trial glasses near their measured densities. So fast a quench leaves more disorder than a real glass has, and the composition may really crystallise or unmix. The cells were relaxed in r²SCAN+rVV10 at one k-point, without spin, first by VASP and then more tightly by our DFT code, which moved this cell's atoms by up to 0.19 Å. The density, the neighbours, the spectrum and HSE06's levels are our DFT code's, of the cells as it left them. The moduli, the formation energy and any dielectric constant are VASP's, of the cells as VASP had left them. A cell counts as relaxed if no force is over 0.15 eV/Å. A learned potential proposes how the ions follow a strain or a field, and directions in which it slides are pinned. That can leave one cell's modulus a fifth too high. The moduli are Voigt's averages, an upper bound. Neighbours are counted within 0.4 Å of the sum of their covalent radii but not across four-membered rings, and their means are over the atoms. The mean bond length averages each kind of bond's median. The formation energy is from the elements' crystals and molecules, whose runs had their own cutoff and k-meshes, with no correction. The electrons' responses are plain r²SCAN's. The spectrum is our DFT code's, of independent electrons on a 2×2×2 mesh, with the empty bands raised by HSE06's shift. Tauc's line is fitted where α is 100,000 to 400,000 per cm. The index is at 1550 nm, from that spectrum alone. The index leaves out the defects' absorption, below the Tauc gap or under 0.25 eV in r²SCAN. A nearly gapless cell's index can be a fifth from the others'. In plain r²SCAN this cell's gap is 0.27 eV at Γ, but 0.15 eV on the spectrum's mesh, so a gap at Γ overstates its band gap.", "check_against_measurements": {"summary": "Against measurements on chalcogenide films and glasses, this method's mean error, and its root-mean-square error in a change, were: density 3% low and 4% (32 cases, and 1 with no value); Young's modulus 14% low and 20% (32 cases); index 7% high and 11% (18 cases); dielectric constant κ 4% high and 24% (8 cases, and 2 with no value); Tauc gap 22% low and 29% (27 cases). Over amorphous materials of all sorts, they were 1% high and 2% for 50 bond lengths, and 1% high and 13% for 53 coordination numbers. Between like materials the Tauc gap did no better than predicting no change. There were too few cases to judge dielectric constant κ. No formation energy or thermal conductivity was compared. The check didn't have our DFT code's relaxation, spectra and levels, so the errors with those are untested.", "properties": {"density": {"bar": "met", "least_change_taken_as_resolved": "10%"}, "Young's modulus": {"bar": "missed, with an error in a change of 20%, against a bar of 13% and 44% for predicting no change", "least_change_taken_as_resolved": "22%"}, "refractive index": {"bar": "missed, with an error in a change of 11%, against a bar of 3.5% and 22% for predicting no change", "least_change_taken_as_resolved": "13%"}, "mean bond length": {"bar": "missed, with an error in a change of 2.7% among films, against a bar of 2% and 22% for predicting no change", "least_change_taken_as_resolved": "4%"}, "mean coordination number": {"bar": "missed, with an error in a change of 13% (15% among films), against a bar of 10% and 69% for predicting no change", "least_change_taken_as_resolved": "17%"}}, "failed": {"Tauc gap, between like materials": "an error in a change of 29%, against a bar of 9% and 24% for predicting no change"}}, "atoms_in_the_cell": {"As": 8, "Ge": 33, "Te": 59}, "density_g_per_cm3": 5.416, "youngs_modulus_gpa": null, "mean_coordination": 2.82, "mean_bond_length_angstrom": 2.653, "formation_energy_ev_per_atom": 0.067, "refractive_index": 4.827, "bulk_modulus_gpa": null, "shear_modulus_gpa": null, "hse06_gap_between_levels_at_gamma_ev": 0.486, "failures": ["It gave no response to a field. As VASP had left it, its gap in r²SCAN is under 0.25 eV, which is too narrow for a finite field."], "structure_from_the_learned_potential": {"cubic_cell_side_angstrom": 14.688, "positions_angstrom": {"As": [[13.013, 9.337, 2.06], [4.965, 0.846, 0.941], [14.638, 10.674, 3.387], [5.399, 6.988, 10.391], [5.339, 3.673, 10.429], [5.272, 10.003, 5.764], [4.092, 9.46, 7.833], [5.931, 10.128, 2.759]], "Ge": [[6.462, 9.807, 0.404], [4.514, 11.85, 8.391], [10.86, 4.821, 13.166], [5.355, 12.642, 6.128], [8.785, 12.285, 9.394], [8.357, 2.452, 1.81], [10.848, 5.57, 2.169], [4.683, 3.001, 2.092], [6.067, 8.995, 9.17], [8.369, 6.369, 10.757], [14.048, 7.331, 12.783], [10.979, 4.169, 9.403], [13.493, 2.035, 7.951], [13.685, 3.149, 11.676], [10.578, 9.573, 11.694], [6.552, 12.435, 2.157], [2.899, 1.554, 13.285], [3.108, 10.493, 4.765], [14.252, 8.964, 7.209], [11.402, 7.537, 4.863], [14.368, 11.046, 13.939], [14.46, 0.531, 4.49], [7.503, 0.445, 7.696], [5.511, 1.261, 10.184], [1.346, 10.35, 10.395], [3.863, 7.829, 12.138], [3.006, 5.094, 4.512], [3.941, 6.465, 8.303], [13.923, 4.251, 4.892], [8.788, 12.724, 14.215], [8.14, 6.976, 14.428], [14.197, 13.873, 11.195], [12.893, 11.506, 4.975]], "Te": [[5.013, 14.156, 3.26], [1.794, 6.244, 12.197], [7.323, 1.099, 14.527], [1.521, 13.841, 3.198], [10.809, 3.128, 1.176], [8.143, 4.175, 8.874], [14.475, 2.631, 2.953], [10.782, 10.041, 4.281], [11.109, 2.482, 11.602], [12.34, 7.142, 7.233], [13.42, 11.401, 7.506], [11.178, 6.444, 10.873], [1.029, 8.72, 4.885], [6.229, 5.906, 6.818], [4.808, 6.947, 4.594], [0.96, 1.188, 6.752], [13.945, 4.294, 9.323], [5.974, 12.272, 14.183], [5.105, 7.606, 14.471], [2.045, 6.096, 2.288], [8.653, 2.52, 6.642], [1.188, 5.343, 6.356], [6.828, 4.528, 2.224], [9.066, 13.061, 2.586], [11.893, 3.142, 6.146], [0.914, 8.009, 9.248], [2.586, 3.865, 0.768], [1.591, 12.852, 14.002], [1.011, 1.534, 11.204], [12.36, 11.63, 0.796], [10.174, 12.302, 11.875], [9.07, 10.216, 0.645], [2.049, 12.541, 9.139], [2.074, 12.702, 5.736], [4.178, 14.451, 11.796], [8.0, 0.405, 10.268], [8.09, 12.842, 6.598], [8.225, 8.204, 7.885], [8.59, 0.825, 3.869], [12.138, 13.996, 4.698], [3.401, 10.444, 2.198], [0.017, 0.276, 0.272], [13.827, 4.68, 13.803], [3.203, 10.348, 12.209], [10.988, 7.184, 0.128], [13.224, 6.292, 3.257], [9.253, 6.168, 4.191], [3.245, 3.908, 8.914], [8.057, 4.714, 12.949], [4.913, 0.752, 7.686], [13.65, 10.612, 11.45], [3.874, 2.666, 4.531], [12.502, 14.27, 13.409], [10.18, 9.951, 8.992], [4.453, 3.752, 12.884], [8.081, 8.662, 12.219], [6.375, 11.372, 10.357], [0.408, 8.728, 0.328], [12.371, 0.06, 9.229]]}}, "structure_relaxed_by_dft": {"cubic_cell_side_angstrom": 14.777, "positions_angstrom": {"As": [[13.016, 9.388, 2.096], [4.765, 0.891, 1.132], [14.686, 10.783, 3.29], [5.385, 7.005, 10.407], [5.488, 3.642, 10.535], [5.333, 10.155, 5.766], [4.048, 9.487, 7.738], [6.037, 10.129, 2.744]], "Ge": [[6.45, 9.824, 0.345], [4.398, 11.834, 8.427], [10.781, 4.367, 13.682], [5.352, 12.84, 6.252], [8.697, 12.386, 9.433], [8.398, 2.202, 1.745], [10.944, 5.181, 2.606], [4.838, 3.082, 2.315], [6.015, 8.996, 9.119], [8.649, 6.224, 10.872], [14.091, 7.224, 13.084], [11.175, 4.399, 9.35], [13.571, 2.314, 8.023], [13.879, 3.303, 11.758], [10.648, 9.542, 11.468], [6.577, 12.472, 2.123], [2.899, 1.464, 13.318], [3.154, 10.639, 4.776], [14.578, 9.246, 7.324], [11.483, 7.759, 5.108], [14.441, 11.072, 14.086], [14.466, 0.664, 4.547], [7.611, 0.473, 7.614], [5.635, 1.243, 10.186], [1.37, 10.449, 10.632], [3.938, 7.947, 12.178], [3.024, 5.208, 4.56], [3.902, 6.336, 8.354], [14.069, 4.513, 5.104], [8.731, 12.756, 14.057], [8.214, 6.852, 14.551], [14.058, 13.976, 11.136], [12.968, 11.71, 4.876]], "Te": [[5.104, 14.194, 3.347], [1.785, 6.473, 11.984], [7.02, 1.004, 14.646], [1.471, 14.078, 3.227], [10.774, 2.43, 0.755], [8.427, 4.493, 8.686], [14.578, 2.852, 3.148], [10.89, 10.193, 4.231], [11.284, 2.612, 11.589], [12.599, 7.485, 7.424], [13.558, 11.659, 7.367], [11.315, 6.533, 10.995], [1.042, 8.935, 4.866], [6.138, 6.025, 6.754], [4.756, 7.122, 4.551], [0.81, 1.138, 6.897], [14.237, 4.488, 9.432], [5.853, 12.275, 14.277], [5.132, 7.565, 14.52], [1.82, 5.961, 2.338], [8.623, 2.556, 6.428], [1.357, 5.588, 6.524], [7.134, 4.433, 2.269], [9.136, 13.016, 2.314], [11.969, 3.374, 6.231], [1.13, 8.104, 9.437], [2.776, 3.836, 0.913], [1.533, 12.936, 14.156], [0.88, 1.423, 11.271], [12.395, 11.672, 0.77], [10.391, 12.369, 11.816], [9.069, 10.161, 0.278], [1.991, 12.605, 9.304], [2.199, 12.899, 5.712], [4.373, 14.558, 11.888], [8.156, 0.526, 10.203], [8.135, 12.827, 6.674], [8.124, 8.31, 7.726], [8.766, 0.705, 3.863], [12.163, 14.172, 4.519], [3.514, 10.44, 2.212], [14.731, 0.276, 0.317], [14.131, 4.532, 14.04], [3.168, 10.427, 12.501], [11.02, 6.704, 0.263], [13.227, 6.552, 3.509], [9.327, 6.482, 4.507], [3.371, 3.818, 9.05], [8.142, 4.585, 13.013], [4.972, 0.705, 7.652], [13.723, 10.432, 11.649], [4.033, 2.818, 4.769], [12.532, 14.216, 13.459], [10.075, 10.069, 8.862], [4.313, 3.712, 12.846], [8.19, 8.557, 12.271], [6.287, 11.333, 10.37], [0.42, 8.754, 0.412], [12.189, 0.569, 9.475]]}}, "structure_as_vasp_had_left_it": {"cubic_cell_side_angstrom": 14.773, "positions_angstrom": {"As": [[13.015, 9.383, 2.117], [4.797, 0.884, 1.134], [14.695, 10.772, 3.311], [5.39, 6.993, 10.422], [5.508, 3.65, 10.528], [5.337, 10.146, 5.792], [4.026, 9.489, 7.757], [6.035, 10.126, 2.773]], "Ge": [[6.419, 9.823, 0.363], [4.381, 11.843, 8.441], [10.902, 4.488, 13.604], [5.349, 12.839, 6.263], [8.696, 12.406, 9.439], [8.433, 2.243, 1.714], [10.963, 5.18, 2.582], [4.841, 3.087, 2.296], [5.997, 8.999, 9.138], [8.642, 6.224, 10.874], [14.091, 7.252, 13.079], [11.204, 4.411, 9.355], [13.559, 2.255, 8.021], [13.853, 3.257, 11.748], [10.637, 9.534, 11.487], [6.57, 12.475, 2.145], [2.922, 1.432, 13.298], [3.148, 10.63, 4.808], [14.537, 9.213, 7.334], [11.447, 7.724, 5.115], [14.448, 11.063, 14.096], [14.469, 0.649, 4.534], [7.631, 0.503, 7.544], [5.677, 1.25, 10.162], [1.347, 10.433, 10.619], [3.922, 7.924, 12.182], [3.005, 5.208, 4.547], [3.895, 6.328, 8.362], [14.053, 4.489, 5.127], [8.65, 12.793, 14.034], [8.191, 6.794, 14.586], [14.069, 13.934, 11.169], [12.969, 11.688, 4.891]], "Te": [[5.14, 14.227, 3.386], [1.779, 6.434, 12.011], [7.046, 1.034, 14.618], [1.5, 14.078, 3.221], [10.81, 2.532, 0.739], [8.454, 4.558, 8.647], [14.533, 2.844, 3.142], [10.885, 10.174, 4.225], [11.247, 2.585, 11.558], [12.549, 7.46, 7.447], [13.531, 11.636, 7.393], [11.329, 6.519, 11.059], [1.04, 8.91, 4.884], [6.128, 6.029, 6.745], [4.729, 7.133, 4.541], [0.837, 1.164, 6.87], [14.235, 4.445, 9.421], [5.769, 12.274, 14.317], [5.108, 7.56, 14.537], [1.794, 5.946, 2.314], [8.595, 2.6, 6.339], [1.359, 5.566, 6.536], [7.135, 4.462, 2.249], [9.143, 13.007, 2.238], [11.946, 3.336, 6.242], [1.096, 8.085, 9.43], [2.755, 3.804, 0.903], [1.536, 12.94, 14.141], [0.891, 1.403, 11.26], [12.392, 11.67, 0.768], [10.397, 12.378, 11.791], [9.039, 10.181, 0.216], [1.964, 12.61, 9.31], [2.191, 12.902, 5.727], [4.43, 14.541, 11.864], [8.221, 0.583, 10.127], [8.139, 12.829, 6.652], [8.092, 8.329, 7.711], [8.823, 0.741, 3.833], [12.162, 14.147, 4.509], [3.508, 10.451, 2.236], [14.73, 0.278, 0.332], [14.063, 4.531, 14.027], [3.166, 10.415, 12.47], [10.998, 6.796, 0.334], [13.252, 6.556, 3.548], [9.301, 6.42, 4.523], [3.38, 3.794, 9.046], [8.186, 4.571, 12.988], [4.987, 0.721, 7.628], [13.701, 10.416, 11.66], [4.048, 2.828, 4.759], [12.51, 14.218, 13.48], [10.056, 10.061, 8.881], [4.324, 3.7, 12.844], [8.181, 8.552, 12.301], [6.287, 11.348, 10.383], [0.433, 8.745, 0.426], [12.216, 0.461, 9.435]]}}, "notes_on_the_results": {"why_null": "Values of youngs_modulus_gpa, bulk_modulus_gpa and shear_modulus_gpa that aren't known to be sound are left out."}, "run_times": ["melt and quench on a learned NEP in LAMMPS, and an anneal on PET-MAD-S 1.6, 6 runs (100 atoms): 670 to 1,300 s each on 4 vCPUs (AMD EPYC, Intel Xeon).", "r²SCAN+rVV10 relaxation in our DFT code, 6 runs (100 atoms): 75 to 283 s each on 8 vCPUs (AMD EPYC).", "r²SCAN optical spectrum and HSE06 levels in our DFT code, 6 runs (100 atoms): 126 to 230 s each on 16 vCPUs (AMD EPYC, Intel Xeon)."]}